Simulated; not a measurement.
{"formula": "RbKAs2O6", "space_group": "C2/c", "property": "orbital make-up of the electronic states", "method": {"name": "r²SCAN, with Löwdin's projections of the states", "program": "our DFT code", "known_error": "In our tests on 61 crystals, our DFT code and VASP agreed within 0.05 eV on a centre and 1 point on a share nine times in ten, but another choice of orbitals often changes a share by 10 to 60% of itself, and typically moves a centre by 0.1 eV, or by 0.3 for an early metal's d and 0.7 for a metal's p."}, "notes": ["Our DFT code projects the states on free atoms' orbitals, made orthogonal by Löwdin's method, and our own script averages over energy, so counts and shares are approximate.", "A shell's centre is the mean energy of the middle 80% of its filled states, over all its element's atoms, and its marks are the means around their 10% and 90% points. Its count includes its share of the bonds, so a formally empty shell has one too.", "What a shell has below the lowest energy that is counted, as in the 2s bands of N, O and F, is left out, so its count can be short.", "Energies are from the valence-band top, and states are counted down to −12 eV, or −17 for Rb 4p, K 3p and As 4s. A shell may have gaps between its marks, so its centre is a mean and needn't be a level. Weight in a distant band can pull a mark far out, and the centre too.", "The shares of the highest filled and the lowest empty state are means over any states that are degenerate with them. Those within 0.3 eV can differ, since a flatter band nearby can outweigh that state.", "These states are calculated without spin–orbit coupling, which would split Rb 4p.", "The remaining notes are on the crystal's structure and ground state.", "The gap in r²SCAN is typically 20 to 30% too narrow, by our tests."], "caution": "Some of these results are doubtful; see the notes after them.", "values": {"filled_shells": {"Rb 4p": {"electrons_per_atom": 6.0, "centre_eV": -7.94, "lower_mark_eV": -8.1, "upper_mark_eV": -7.6}, "K 3p": {"electrons_per_atom": 6.0, "centre_eV": -10.72, "lower_mark_eV": -10.9, "upper_mark_eV": -10.6}, "As 4s": {"electrons_per_atom": 0.5, "centre_eV": -8.01, "lower_mark_eV": -10.0, "upper_mark_eV": -4.9}, "As 4p": {"electrons_per_atom": 1.3, "centre_eV": -4.23, "lower_mark_eV": -8.0, "upper_mark_eV": -1.5}, "O 2p": {"electrons_per_atom": 5.0, "centre_eV": -1.87, "lower_mark_eV": -5.8, "upper_mark_eV": -0.2}}, "shares_within_0.3_eV_of_the_valence_band_top_percent": {"O 2p": 97, "As 4p": 1, "the rest": 2}, "shares_within_0.3_eV_of_the_conduction_band_bottom_percent": {"O 2p": 26, "As 4s": 23, "As 4p": 2, "the rest": 49}, "shares_of_the_highest_filled_state_percent": {"O 2p": 98, "the rest": 2}, "shares_of_the_lowest_empty_state_percent": {"O 2p": 23, "As 4s": 21, "As 4p": 1, "the rest": 55}}, "structure": {"cell": {"a": 11.554, "b": 11.601, "c": 5.033, "beta": 89.99}, "sites": [["Rb", "4e", 0, 0.1856, 0.25], ["K", "4e", 0, 0.6102, 0.25], ["As", "8f", 0.233, 0.0877, 0.7808], ["O", "8f", 0.1254, 0.4046, 0.2356], ["O", "8f", 0.1463, 0.1968, 0.7298], ["O", "8f", 0.1854, 0.0332, 0.092]], "relaxed_in": "r²SCAN", "starting_structure": "a calculated one from the Alexandria database"}, "ground_state": {"method": "r²SCAN", "program": "our DFT code", "energy_above_hull_meV_per_atom": 6, "magnetic_order": "none"}, "notes_on_the_results": {"notes": ["The highest energy at which Rb 4p holds most of the states is −7.72 eV, with no empty range between that and the next filled states. The highest energy at which K 3p holds most of the states is −10.57 eV, and the next band begins 0.35 eV above that.", "The rest of the states lies in shells that aren't named, such as most elements' outer s, or in no orbital, as between the atoms. At the conduction-band bottom it is so large that the named shells are a poor description. Most metals' empty p shells aren't projected on, so their neighbours' counts and shares take in part of that weight."]}, "run_times": {"this_property": ["Our DFT code, r²SCAN single point with density of states (20 atoms, 45 k-points, 539-point k-mesh for the density of states): 34 s on 16 vCPUs (Intel Xeon)."]}}